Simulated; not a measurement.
{"formula": "Sr2Pd5Cu2Sb", "space_group": "P4/mbm", "property": "Bader charges", "method": {"name": "r²SCAN, with Bader's analysis of the density", "program": "our DFT code", "known_error": "In our tests on over 100 crystals, our DFT code's and VASP's mean charges of an element differed by 0.01 e in the median, and by about 0.3 e at most, in perchlorates, where our DFT code's match a calculation with all the electrons."}, "notes": ["A Bader charge is not an oxidation state: in a salt it's usually smaller, and in an alloy it also counts how the atoms share the space.", "Our own script averages the atoms' charges, and gives any maximum of the density on a bond between two like atoms of a non-metal or metalloid to those atoms.", "Electrons between the atoms, as in an electride, count as an atom's unless the density has a maximum there.", "The values leave out spin–orbit coupling."], "structure": {"cell": {"a": 9.825, "c": 3.793}, "sites": [["Sr", "4g", 0.1749, 0.6749, 0], ["Pd", "2c", 0, 0.5, 0.5], ["Pd", "8j", 0.0641, 0.2102, 0.5], ["Cu", "4g", 0.3763, 0.8763, 0], ["Sb", "2a", 0, 0, 0]], "relaxed_in": "r²SCAN", "starting_structure": "a calculated one from the Alexandria database"}, "values": {"mean_charges_e": {"Sr": 1.35, "Pd": -0.53, "Cu": -0.04, "Sb": 0.04}, "mean_basin_volumes_Å3": {"Sr": 16.6, "Pd": 20.1, "Cu": 13.1, "Sb": 23.1}}, "ground_state": {"method": "r²SCAN", "program": "our DFT code", "energy_above_hull_meV_per_atom": 47, "magnetic_order": "none"}, "run_times": {"this_property": ["Our DFT code, r²SCAN single point with Bader charges (20 atoms, 252 k-points): 49 s on 16 vCPUs (Intel Xeon)."]}}